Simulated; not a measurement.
{"formula": "LiUBr5", "space_group": "C2/c", "property": "Bader charges", "method": {"name": "r²SCAN+U (U = 1 eV on uranium), with Bader's analysis of the density", "program": "our DFT code", "known_error": "In our tests on over 100 crystals, our DFT code's and VASP's mean charges of an element differed by 0.01 e in the median, and by about 0.3 e at most, in perchlorates, where our DFT code's match a calculation with all the electrons."}, "notes": ["A Bader charge is not an oxidation state: in a salt it's usually smaller, and in an alloy it also counts how the atoms share the space.", "Our own script averages the atoms' charges, and gives any maximum of the density on a bond between two like atoms of a non-metal or metalloid to those atoms.", "The values leave out spin–orbit coupling.", "The remaining notes are on the crystal's structure and ground state.", "The ground state's moments on uranium are the spins alone, without the orbital moments that spin–orbit coupling brings. The real moments on uranium, and their order, may be quite different, or they may vanish.", "In our tests on UO₂, CeO₂ and CeF₃, the gap in r²SCAN+U was about 1 to 3 eV too narrow (against the measured gaps in Chen and Kaltsoyannis, J. Phys. Chem. C 126, 11426, 2022; Lukens et al., Chemical Science, 2023; and Itoh et al., Journal of Luminescence, 2009).", "With spin–orbit coupling a gap in r²SCAN+U is usually too narrow, so it needn't be nearer the real one than the gap without.", "r²SCAN+U can choose the wrong magnetic order, or give one to a crystal that really has none."], "caution": "The crystal's structure or ground state is in some doubt; see the notes after the results.", "values": {"mean_charges_e": {"Li": 0.9, "U": 2.28, "Br": -0.64}, "mean_basin_volumes_Å3": {"Li": 4.0, "U": 20.4, "Br": 43.0}}, "structure": {"cell": {"a": 10.873, "b": 10.058, "c": 10.671, "beta": 117.99}, "sites": [["Li", "4e", 0, 0.1345, 0.25], ["U", "4c", 0.25, 0.25, 0], ["Br", "4e", 0, 0.6714, 0.25], ["Br", "8f", 0.1187, 0.3026, 0.1608], ["Br", "8f", 0.1687, 0.0125, 0.4713]], "relaxed_in": "r²SCAN+U (U = 1 eV on uranium)", "starting_structure": "a calculated one from the Alexandria database"}, "ground_state": {"method": "r²SCAN+U", "program": "our DFT code", "energy_above_hull_meV_per_atom": 42, "magnetic_order": "ferromagnetic", "kind_of_order_is_decided_in_this_method": false}, "notes_on_the_results": {"notes": ["The basins leave out 7% of the cell, where the density is under 0.001 electrons per bohr³.", "The remaining notes are on the crystal's structure and ground state.", "The magnetic order is undecided, since the lowest states are too close to rank with confidence."]}, "run_times": {"this_property": ["Our DFT code, r²SCAN+U single point with Bader charges (14 atoms, 96 k-points, spin-polarised): 52 s on 16 vCPUs (Intel Xeon)."]}}